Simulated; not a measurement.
{"fragment": "B", "formula": "B", "face": "Mo(321)", "about": "Part of a network of reactions for the thermal atomic layer deposition of Mo on itself. The slab was cut from the crystal at rev-vdW-DF2's lattice (a = 3.149 Å), and is 8.2 Å thick, with its lowest 45% of atoms held. It has narrow (110) terraces, between close-packed steps. In rev-vdW-DF2's tests of this slab with Cl, CO and an adatom, a finer k-mesh than the energies' moved an energy of adsorption by up to 0.02 eV (0.9%), a wider cell (where the site was the same) by 0.010 eV (0.5%), and more held layers by 0.007 eV (0.4%), where the percentages are of those energies' mean size.", "method": "Plane-wave PAW DFT. rev-vdW-DF2 made the structures and vibrations, from starts that learned potentials proposed, and r²SCAN+rVV10, optB88-vdW and RPBE are single points on those structures. optB88-vdW is close kin to rev-vdW-DF2, so their agreement shows little, and RPBE has no dispersion, so it binds large fragments too weakly. A star marks what is adsorbed. Each fragment is alone in its cell on a clean face, where a film that grows is crowded and rough. Energies are electronic, with no zero-point energy unless they say so. The slab is Mo66, with its lowest 30 atoms held, in a cell of 1.11 nm² by 22.5 Å, with a dipole correction. Its k-mesh is 2×2 shifted for structures and 3×3 for energies, which are extrapolated from a Gaussian smearing of 0.2 eV. Each energy had a search for lower electronic states. rev-vdW-DF2's also tested for a magnet, and the other methods have spin only where it found one. Free molecules and solids were relaxed in rev-vdW-DF2 too, in cells and meshes of their own, and each method has one cutoff for them and the slab. Atoms count as bonded within 1.22 times the sum of their covalent radii plus 0.1 Å, and hollows of different stacking aren't told apart. Wavenumbers are with the slab held still, so by the reduced mass the stretch of a bond to one of its atoms is too low, by up to about half where that atom is much the lighter.", "search": "The learned potential PET-MAD relaxed 32 starts, which were made by docking it at random sites. Another learned potential relaxed 48 more starts. DFT relaxed 2 of the proposed structures.", "known_errors": ["Against 9 binding energies of H, O and small molecules on Ru, Rh and Ir, derived from measurements, the mean absolute error was 0.33 eV (29% of the mean size) in rev-vdW-DF2, 0.49 (43%) in r²SCAN+rVV10, 0.33 (29%) in optB88-vdW and 0.29 (25%) in RPBE. In rev-vdW-DF2, all of them were too strong. RPBE's error is mostly that of NH₃ and two alkanes, which it binds too weakly or not at all. In rev-vdW-DF2, 7 differences between them of over 0.2 eV (0.61 on average) were 25% off, and 100% had the right sign. So rev-vdW-DF2 missed our pass mark (0.2 eV and 25%, with differences under 50% off and 85% right in sign). Trends between faces are barely tested. No measured case had a halogen, a precursor or a large ligand, or was on Mo or a compound.", "No measured case had B, Si, P, a bare cluster or a C–C scission, and the error in an energy of formation grows with each atom.", "A random 75 early fragments were searched again, about three times as hard and from another seed. In rev-vdW-DF2 that found a state over 0.1 eV lower (3% of a mean formation energy) in 6 of them, by at most 0.8 eV. The larger ones among them had had about 50 to 65 starts on PET-MAD, where later ones have 112."], "formation_energy_eV": {"reaction": "BH3(g) → B* + 1.5 H2(g)", "rev-vdW-DF2": -1.34, "r²SCAN+rVV10": -1.43, "optB88-vdW": -1.18, "RPBE": -1.11, "range": "0.32 eV, 25% of their mean size (0.25 eV without RPBE)", "signs": "agree"}, "in_rev-vdW-DF2": {"bonded": "B to 4 Mo", "bonds_to_the_slab_Å": {"B1–Mo(s)": [2.15, 2.26, 2.29, 2.32]}, "bader_charge_e": -0.74, "work_function_eV": {"clean": 4.45, "with_it": 4.54}, "d_band_centre_of_the_bonded_atoms_when_clean_eV": -0.2, "largest_move_of_a_slab_atom_Å": 0.14, "wavenumbers_cm-1": "334 372 495", "poses_and_their_eV_above_it_on_the_structures_mesh": [["B to 4 Mo", 0.0], ["B to 4 Mo", 0.76]], "structure_Å": "B1 0.00 0.00 0.17; Mo(s) -1.14 0.56 -1.57; Mo(s) 0.97 -1.36 -1.43; Mo(s) 1.82 1.04 -0.68; Mo(s) -1.05 -2.03 0.05"}, "run_times": ["a search for a fragment's poses with the learned potential PET-MAD (67 atoms): 82 s on 16 vCPUs (Intel Xeon).", "relaxations with a learned potential, and not DFT (67 atoms): 5 s on one shared H100.", "rev-vdW-DF2 relaxation of a slab, 3 runs (66 to 67 atoms): 29 to 66 s each on 16 vCPUs (AMD EPYC).", "rev-vdW-DF2 single point on a slab, with a search for lower electronic states, 3 runs (66 to 67 atoms): 15 to 901 s each on 16 vCPUs (AMD EPYC, Intel Xeon).", "r²SCAN+rVV10 single point on a slab, with a search for lower electronic states, 2 runs (66 to 67 atoms): 109 to 529 s each on 16 vCPUs (AMD EPYC, Intel Xeon).", "optB88-vdW single point on a slab, with a search for lower electronic states, 2 runs (66 to 67 atoms): 31 to 72 s each on 16 vCPUs (AMD EPYC, Intel Xeon).", "RPBE single point on a slab, with a search for lower electronic states, 2 runs (66 to 67 atoms): 29 to 77 s each on 16 vCPUs (AMD EPYC, Intel Xeon).", "rev-vdW-DF2 force constants of an adsorbate by finite differences in the DFT code (67 atoms): 91 s on 16 vCPUs (AMD EPYC)."]}